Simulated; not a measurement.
{"formula": "Ca2Rh3As4", "space_group": "Fmmm", "property": "plasma frequency and Fermi velocity", "method": {"name": "r²SCAN", "program": "The DFT code and BoltzTraP2 26.3.1", "known_error": "In our tests on 28 metals, its plasma frequencies missed the measured ones by 13% in the median and were mostly too high, most of all in the magnets Fe and FeSn, at 1.7 and 2.6 times the measured."}, "notes": ["BoltzTraP2 interpolated the bands from 1555 irreducible k-points. The sums over the Fermi surface are at 300 K, without spin–orbit coupling. The plasma frequency is Drude's, unscreened. All electrons are taken to have one mean free path λ, which isn't calculated. Correlations that make electrons heavier are left out.", "These are the figures of the magnetic order that is given, and can change much with that order."], "caution": "The crystal's structure or ground state is in some doubt; see the notes after the results.", "structure": {"cell": {"a": 5.627, "b": 9.96, "c": 12.436}, "sites": [["Ca", "8i", 0, 0, 0.3617], ["Rh", "4a", 0, 0, 0], ["Rh", "8e", 0.25, 0.25, 0], ["As", "16m", 0, 0.1612, 0.1478]], "relaxed_in": "r²SCAN", "starting_structure": "a calculated one from the Alexandria database"}, "values": {"plasma_frequency_eV": 2.37, "rms_fermi_velocity_1e5_m_per_s": 2.91, "resistivity_times_mean_free_path_1e-16_ohm_m2": 27.2, "lowest_plasma_frequency_eV": 1.71, "highest_plasma_frequency_eV": 3.1, "resistivity_times_mean_free_path_along_best_axis_1e-16_ohm_m2": 16.2, "resistivity_times_mean_free_path_along_worst_axis_1e-16_ohm_m2": 45.8, "spin_polarisation_of_current_percent": 41}, "ground_state": {"method": "r²SCAN", "program": "dft", "energy_above_hull_meV_per_atom": 127, "magnetic_order": "ferromagnetic", "kind_of_order_is_decided_in_this_method": false}, "notes_on_the_results": {"notes": ["The plasma frequency is 3.10 eV along c, 2.09 along b and 1.71 along a, with a root mean square of 2.37.", "The resistivity times λ is 16.2 × 10⁻¹⁶ Ω m² along c, 37.5 along b and 45.8 along a, with a harmonic mean of 27.2.", "The mean plasma frequency is 1.99 eV for the majority spin and 1.29 eV for the minority spin, which add in squares. In these sums the two spins have 0.35 and 0.14 states per eV and atom, with root-mean-square velocities of 2.91 and 2.91 × 10⁵ m/s. With one relaxation time, the current's spin polarisation is 41%, in favour of the majority spin.", "The remaining notes are on the crystal's structure and ground state.", "The magnetic order is undecided, since the lowest states are too close to rank with confidence. DFT often gives a metal weak moments that the real one lacks, so this one's may not be real."]}, "run_times": {"this_property": ["r²SCAN single point with band energies, 8 runs (9 atoms, 500 k-points, spin-polarised): from 14 s (bands at 95 k-points) to 94 s (bands at 778 k-points) on 16 vCPUs, summing to 4.2 min.", "BoltzTraP2, band interpolation and Boltzmann transport, 4 runs (9 atoms, 8 bands): from 4 s (95 irreducible k-points) to 14 s (1,555 irreducible k-points) on 4 vCPUs (AMD EPYC), summing to 26 s.", "Together these used 70 vCPU-minutes."]}}